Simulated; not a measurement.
{"formula": "C26H28N6", "space_group": "P-1", "property": "Bader charges", "method": {"name": "r²SCAN+rVV10, with Bader's analysis of the density", "program": "our DFT code", "known_error": "In our tests on over 100 crystals, our DFT code's and VASP's mean charges of an element differed by 0.01 e in the median, and by about 0.3 e at most, in perchlorates, where our DFT code's match a calculation with all the electrons."}, "notes": ["Sites are numbered by element in the order of the structure's list, and are given only where an element's atoms differ by 0.05 e or more.", "A Bader charge is not an oxidation state: in a salt it's usually smaller, and in an alloy it also counts how the atoms share the space.", "Our own script averages the atoms' charges, and gives any maximum of the density on a bond between two like atoms of a non-metal or metalloid to those atoms.", "The remaining notes are on the crystal's structure and ground state.", "In a crystal of molecules, the gap in r²SCAN+rVV10 was typically 35 to 45% narrower than by G₀W₀ in our tests."], "structure": {"cell": {"a": 6.16, "b": 9.419, "c": 10.238, "alpha": 77.93, "beta": 90.59, "gamma": 73.23}, "sites": [["C", "2i", 0.0222, 0.0729, 0.1411], ["C", "2i", 0.0195, 0.7458, 0.4174], ["C", "2i", 0.0528, 0.0556, 0.7796], ["C", "2i", 0.0691, 0.9918, 0.5646], ["C", "2i", 0.0788, 0.6886, 0.9963], ["C", "2i", 0.146, 0.3052, 0.9847], ["C", "2i", 0.1782, 0.6211, 0.363], ["C", "2i", 0.2342, 0.3975, 0.2944], ["C", "2i", 0.2527, 0.0578, 0.1288], ["C", "2i", 0.3159, 0.1755, 0.0491], ["C", "2i", 0.404, 0.617, 0.3457], ["C", "2i", 0.4607, 0.3844, 0.2734], ["C", "2i", 0.4526, 0.5029, 0.6996], ["H", "2i", -0.0052, 0.153, 0.8262], ["H", "2i", 0.06, 0.7204, 0.5255], ["H", "2i", 0.0898, 0.8796, 0.6288], ["H", "2i", 0.1557, 0.2591, 0.5972], ["H", "2i", 0.1601, 0.3117, 0.2741], ["H", "2i", 0.1864, 0.3994, 0.9201], ["H", "2i", 0.2164, 0.5895, 0.0454], ["H", "2i", 0.2419, -0.0029, 0.5414], ["H", "2i", 0.2403, 0.0219, 0.7866], ["H", "2i", 0.2752, 0.5082, 0.71], ["H", "2i", 0.3782, 0.9539, 0.181], ["H", "2i", 0.494, 0.1677, 0.0385], ["H", "2i", 0.4645, 0.7064, 0.3699], ["H", "2i", 0.4353, 0.7097, 0.7653], ["N", "2i", 0.0416, 0.8958, 0.3594], ["N", "2i", 0.0943, 0.5128, 0.3374], ["N", "2i", 0.1412, 0.8018, 0.9199]], "relaxed_in": "r²SCAN+rVV10", "starting_structure": "a measured one from the Crystallography Open Database"}, "values": {"mean_charges_e": {"C": 0.23, "H": 0.05, "N": -1.22}, "charges_of_unlike_sites_e": {"C1": 0.56, "C2": 0.36, "C3": 0.35, "C4": 0.36, "C5": 0.53, "C6": -0.04, "C7": 0.56, "C8": 0.54, "C9": -0.05, "C10": -0.05, "C11": -0.04, "C12": -0.06, "C13": -0.06, "H1": 0.05, "H2": 0.04, "H3": 0.01, "H4": 0.01, "H5": 0.04, "H6": 0.06, "H7": 0.06, "H8": 0.0, "H9": 0.01, "H10": 0.1, "H11": 0.06, "H12": 0.11, "H13": 0.06, "H14": 0.09, "N1": -1.07, "N2": -1.3, "N3": -1.3}, "mean_basin_volumes_Å3": {"C": 9.8, "H": 6.7, "N": 14.3}}, "ground_state": {"method": "r²SCAN+rVV10", "program": "our DFT code", "energy_above_hull_meV_per_atom": 194, "magnetic_order": "none"}, "notes_on_the_results": {"notes": ["The basins leave out 5% of the cell, where the density is under 0.001 electrons per bohr³.", "The remaining notes are on the crystal's structure and ground state.", "Its volume ends 7% smaller than in the measured structure from which it began. The calculation leaves out thermal and zero-point expansion."]}, "run_times": {"this_property": ["Our DFT code, r²SCAN+rVV10 single point with Bader charges (60 atoms, 72 k-points): 35 s on 16 vCPUs (AMD EPYC)."]}}